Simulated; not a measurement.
{"formula": "TmIr3B2", "space_group": "P6/mmm", "property": "plasma frequency and Fermi velocity", "method": {"name": "r²SCAN", "program": "Our DFT code and BoltzTraP2 26.3.1", "known_error": "In our tests on 28 metals, its plasma frequencies missed the measured ones by 13% in the median and were mostly too high, most of all in the magnets Fe and FeSn, at 1.7 and 2.6 times the measured."}, "notes": ["BoltzTraP2 interpolated the bands from 209 irreducible k-points. The sums over the Fermi surface are at 300 K, without spin–orbit coupling. The plasma frequency is Drude's, unscreened. All electrons are taken to have one mean free path λ, which isn't calculated. Correlations that make electrons heavier are left out.", "The remaining notes are on the crystal's structure and ground state.", "Tm is calculated as trivalent, with its 4f electrons held in the core, so their moment and levels are left out. Its PAW file is pslibrary's, regenerated with an added f projector that was set by agreement with VASP.", "The ground state's values with spin–orbit coupling are our DFT code's without it, plus the changes that VASP finds in r²SCAN, since our DFT code can't add it with our PAW files that hold 4f electrons in the core."], "values": {"plasma_frequency_eV": 4.3, "rms_fermi_velocity_1e5_m_per_s": 5.84, "resistivity_times_mean_free_path_1e-16_ohm_m2": 16.6, "lowest_plasma_frequency_eV": 3.29, "highest_plasma_frequency_eV": 5.82, "resistivity_times_mean_free_path_along_best_axis_1e-16_ohm_m2": 9.7, "resistivity_times_mean_free_path_along_worst_axis_1e-16_ohm_m2": 25.7}, "structure": {"cell": {"a": 5.42, "c": 3.112}, "sites": [["Tm", "1a", 0, 0, 0], ["Ir", "3g", 0.5, 0, 0.5], ["B", "2c", "1/3", "2/3", 0]], "relaxed_in": "r²SCAN", "starting_structure": "a calculated one from the Materials Project"}, "ground_state": {"method": "r²SCAN", "program": "our DFT code", "energy_above_hull_meV_per_atom": 5, "magnetic_order_without_4f_moments": "none"}, "notes_on_the_results": {"notes": ["The plasma frequency is 3.29 eV in the ab plane and 5.82 along c, with a root mean square of 4.30. On their own k-mesh, these sums have 0.27 states per eV and atom at the Fermi level.", "The resistivity times λ is 25.7 × 10⁻¹⁶ Ω m² in the ab plane and 9.70 along c, with a harmonic mean of 16.6."]}, "run_times": {"this_property": ["Our DFT code, r²SCAN single point with band energies, 3 runs (6 atoms, 832 k-points): from 10 s (bands at 96 k-points) to 16 s (bands at 320 k-points) on 4 vCPUs (AMD EPYC), summing to 38 s.", "BoltzTraP2, band interpolation and Boltzmann transport, 2 runs (6 atoms, 5 bands): 6 s (96 irreducible k-points) and 8 s (209 irreducible k-points) on 4 vCPUs (AMD EPYC).", "Together these used 3.5 vCPU-minutes."]}}